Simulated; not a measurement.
{"property": "hyperfine couplings of a paramagnetic defect, as ESR and ENDOR would see them", "host": "wurtzite GaN", "formula": "GaN", "defect": "Al on a site of Ga next to Be on a site of Ga", "symbol": "Al_Ga–Be_Ga", "charge": 0, "spin_S": "1/2", "method": "Every coupling is calculated by DFT, and not measured, in the plane-wave PAW program VASP 6.6.1 (a patched build), with the tensors as in Szász, Hornos, Marsman and Gali (Phys. Rev. B 88, 075202). Each is under its method's name: the screened hybrid HSE06; DD-PBE0, an unscreened hybrid with a share of 1/ε∞ = 0.184 of exact exchange (with ε∞ from r²SCAN in our DFT code); the meta-GGA r²SCAN; or the GGA PBEsol. With less exact exchange a trapped carrier tends to spread further. The cell has 156 sites, on r²SCAN's lattice from our DFT code, with the Γ point alone, a cutoff of 405 eV and the PAW files Al_GW, Be_sv, Ga_d_GW and N. The starting structure and the spin came from an earlier search over sites, shapes and spins, in r²SCAN and HSE06 in our DFT code. HSE06 relaxed it at that spin, aiming at forces under 0.05 eV/Å. Each method was then made self-consistent at that one structure and spin, from HSE06's orbitals. To show the one k-point's error, which is probably smaller in the hybrids, PBEsol was also run on a 2×2×2 Monkhorst–Pack mesh. The contact term includes VASP's perturbative term for the core's polarisation at N, which VASP finds with a GGA's potential in every method. It leaves out the frozen core's polarisation at Al and Ga. The calculation is scalar-relativistic, with no spin–orbit coupling, and so has no g shift and no orbital term. It has no vibrations either. Nuclear spins, moments and abundances are from EasySpin's table, after Stone (IAEA INDC(NDS)-0658 and 0650).", "lab_check": "For nuclei other than transition-metal guests' own, the method passed its check against 73 measured couplings of 45 centres: HSE06's median error in a coupling's size was 7%, with 65 within 30%. DD-PBE0's was 7%, r²SCAN's 10% and PBEsol's 19%. HSE06's median error in 16 measured quadrupole couplings' sizes was 8%, and 58 of 71 centres had the point group of their source's model. Signs weren't checked, and many of the measured values were read from abstracts or from others' tables. Another 8 measured centres have no finished calculation.", "known_error": "In tests in HSE06 on a few centres, the largest coupling of the atom with the most spin changed by up to 7% in a cell twice as large (5 centres, in SiC, AlN, Si₃N₄ and HfO₂), by up to 3% with a higher cutoff and finer grids (9 centres), and by under 1% when relaxed further (10). In the first two of those tests, weaker couplings changed by up to 11% and 6%. All of those were at the Γ point. For five more centres in smaller cells of InGaZnO₄, In₂O₃ and ZnO, three of them at a mean-value point, the higher cutoff and finer grids changed none by over 4%. In narrower gaps the spin reaches further, and the errors are larger: for Se⁺ in Si, in PBEsol, 512 sites on a mesh changed the nearest Si's coupling by about 20%, and a weaker one by over a factor of two. Each PAW file was tested on a few small radicals or free ions, against all-electron X2C in PySCF in the same functional, with the coupling's operator by our own code. Each isotope below has VASP's error in a for the worst test with s-like spin, and for the worst with pure p or d spin, whose a comes from polarisation alone, where there was such a test. Those errors are percentages of the all-electron HSE06 value, and a positive one lies on the side away from zero. With p or d spin, much of r²SCAN's and PBEsol's difference from HSE06 in a is this error in the core's treatment, so b and the atoms' spins compare the functionals more fairly. The field gradients weren't tested in that way. Quadrupole couplings of B, Zn, Ga, Ge and In may be somewhat off. Searching 61 defects again, with three times the random moves, found a lower state at 7 of their 183 stable charges (4%).", "definitions": "Couplings are for H = S·A·I, with the state's whole spin S, and include the sign of the isotope's magnetic moment. The isotropic part a is the contact term. The axial part b is half of the dipolar principal value of largest size, so an axial tensor has a + 2b along its axis and a − b across it. At g = 2, 28.0 MHz splits a line by 1 mT. Vzz is the electric field gradient's principal value of largest size, and η is |Vxx − Vyy|/|Vzz|. In the methods other than HSE06, b and Vzz are from the principal values whose axes lie nearest to HSE06's. An atom's spin is the net spin, in electrons, of all the space that is nearer to it than to any other atom, so a vacancy's is shared among its neighbours. The parts by angular momentum are those within its PAW sphere, which misses much of a diffuse orbital and can take in some of a neighbour's. Places are in Å from the defect's middle. They and the axes are in the Cartesian frame of the primitive cell below. A small v is a vacancy.", "notes": ["The quadrupole coupling of Al may be somewhat too small, through its PAW file.", "The quadrupole coupling of Be may be somewhat too large, through its PAW file.", "In r²SCAN the a of Be is a little rough. "], "structure_in_HSE06": {"in_words": "One Be lies 0.45 Å from a 4-fold site of Ga, with 3 N at 1.71 Å. One Al lies on a 4-fold site of Ga, with 4 N at 1.88 to 1.90 Å. Those two atoms are 3.60 Å apart.", "atoms_as_element_x_y_z_spin": ["Be 0.82 -0.48 -1.53 0.01", "Al -0.82 0.48 1.53 0.00", "N -0.65 0.38 -1.70 0.02", "N 2.30 0.38 -1.70 0.02", "N 0.82 -2.18 -1.71 0.02", "N -2.32 -0.45 0.89 0.00", "N -0.77 2.24 0.89 0.00", "N 0.78 -0.45 1.15 0.80", "N -0.78 0.45 3.43 0.04"]}, "spin_on_all_atoms_by_element": {"HSE06": {"Al": 0.0, "Be": 0.01, "Ga": -0.01, "N": 1.0}, "DD-PBE0": {"Al": 0.0, "Be": 0.01, "Ga": -0.01, "N": 1.0}, "r²SCAN": {"Al": 0.0, "Be": 0.0, "Ga": -0.01, "N": 1.01}, "PBEsol": {"Al": 0.0, "Be": 0.0, "Ga": 0.01, "N": 0.99}, "PBEsol on the mesh": {"Al": 0.0, "Be": 0.01, "Ga": 0.01, "N": 0.98}}, "isotopes": {"²⁷Al": {"I": "5/2", "γ/2π_MHz/T": 11.103, "Q_barn": 0.1466, "natural_abundance_percent": 100.0, "tests_on_radicals": {"with s-like spin": {"all_electron_a_in_HSE06_MHz": 640, "VASP's_error_percent": {"HSE06": -1, "r²SCAN": -5, "PBEsol": 0}}, "with pure p spin": {"all_electron_a_in_HSE06_MHz": -118, "VASP's_error_percent": {"HSE06": 4, "r²SCAN": 11, "PBEsol": -4}}, "VASP's_error_in_b_in_HSE06_percent": 0}}, "⁹Be": {"I": "3/2", "γ/2π_MHz/T": -5.983, "Q_barn": 0.0529, "natural_abundance_percent": 100.0, "tests_on_radicals": {"with s-like spin": {"all_electron_a_in_HSE06_MHz": -180, "VASP's_error_percent": {"HSE06": 0, "r²SCAN": -8, "PBEsol": 1}}, "VASP's_error_in_b_in_HSE06_percent": -4}}, "¹⁴N": {"I": "1", "γ/2π_MHz/T": 3.078, "Q_barn": 0.02044, "natural_abundance_percent": 99.632, "tests_on_radicals": {"with s-like spin": {"all_electron_a_in_HSE06_MHz": 127, "VASP's_error_percent": {"HSE06": 2, "r²SCAN": 13, "PBEsol": 5}}, "with pure p spin": {"all_electron_a_in_HSE06_MHz": 26.2, "VASP's_error_percent": {"HSE06": 6, "r²SCAN": 67, "PBEsol": 22}}, "VASP's_error_in_b_in_HSE06_percent": 3}}, "⁶⁹Ga": {"I": "3/2", "γ/2π_MHz/T": 10.248, "Q_barn": 0.171, "natural_abundance_percent": 60.108, "tests_on_radicals": {"with s-like spin": {"all_electron_a_in_HSE06_MHz": 1783, "VASP's_error_percent": {"HSE06": -1, "r²SCAN": -3, "PBEsol": 0}}, "with pure p spin": {"all_electron_a_in_HSE06_MHz": -310, "VASP's_error_percent": {"HSE06": 22, "r²SCAN": 31, "PBEsol": 5}}, "VASP's_error_in_b_in_HSE06_percent": -2}}}, "about_the_shells": "No symmetry was imposed on the runs. The approximate point group has those of the crystal's operations that keep the nearby atoms within 0.07 Å (0.2 Å in a flexible network, if its bonds match), and the main spins and their couplings within 15%, in HSE06 or on a mesh if one was run. Spins and tensors are averaged over it, since the supercell and its k-point often have less symmetry than the defect. Where they split like nuclei by more than that, the group found is too low. A shell is the nuclei of one element that lie about as far from the defect's middle and whose principal values match within about 5% of the largest, by symmetry or by chance. Its values are their mean, and its place, neighbours and axis are those of one of them. Only the defect's own atoms, those with the most spin and the most strongly coupled are given, and none that lies nearly as close to the defect's image in the next cell. The values are for one frozen structure, whose spin can be gathered on fewer atoms than ESR finds. A real centre that hops or tunnels between like distortions shows their average, and one on another of the host's sites may differ.", "approximate_point_group": "Cs", "shells": [{"nucleus": "²⁷Al", "count": 1, "role": "the defect's own", "place_Å": "-0.82 0.48 1.53", "from_the_nearest_atom_with_the_most_spin_Å": 1.89, "neighbours": "4 N at 1.88 to 1.90 Å", "spin_on_each_atom": {"HSE06": -0.001, "DD-PBE0": -0.001, "r²SCAN": -0.003, "PBEsol": 0.001, "PBEsol on the mesh": 0.001}, "spin_in_its_sphere_in_HSE06": {"s": -0.003, "p": -0.005, "d": 0.004}, "isotropic_a_MHz": {"HSE06": -28.0, "DD-PBE0": -26.8, "r²SCAN": -27.7, "PBEsol": -19.8, "PBEsol on the mesh": -21.2}, "axial_b_MHz": {"HSE06": 1.14, "DD-PBE0": 1.11, "r²SCAN": 0.81, "PBEsol": 0.75, "PBEsol on the mesh": 0.85}, "principal_values_in_HSE06_MHz": [-29.5, -28.7, -25.7], "axis_of_b_in_HSE06": "0.87 -0.50 0.01", "quadrupole_coupling_eQVzz/h_MHz": {"HSE06": 4.5, "DD-PBE0": 4.43, "r²SCAN": 4.17, "PBEsol": 3.93, "PBEsol on the mesh": 4.05}, "η_in_HSE06": 0.14}, {"nucleus": "⁹Be", "count": 1, "role": "the defect's own", "place_Å": "0.82 -0.48 -1.53", "from_the_nearest_atom_with_the_most_spin_Å": 2.68, "neighbours": "3 N at 1.71 Å", "spin_on_each_atom": {"HSE06": 0.006, "DD-PBE0": 0.005, "r²SCAN": 0.002, "PBEsol": 0.004, "PBEsol on the mesh": 0.005}, "spin_in_its_sphere_in_HSE06": {"s": -0.001, "p": -0.002}, "isotropic_a_MHz": {"HSE06": 1.21, "DD-PBE0": 0.95, "r²SCAN": 1.44, "PBEsol": -0.3, "PBEsol on the mesh": -0.34}, "axial_b_MHz": {"HSE06": -0.54, "DD-PBE0": -0.51, "r²SCAN": -0.45, "PBEsol": -0.31, "PBEsol on the mesh": -0.35}, "principal_values_in_HSE06_MHz": [1.77, 1.73, 0.13], "axis_of_b_in_HSE06": "-0.02 0.01 1.00", "quadrupole_coupling_eQVzz/h_MHz": {"HSE06": 2.1, "DD-PBE0": 2.08, "r²SCAN": 2.01, "PBEsol": 1.96, "PBEsol on the mesh": 1.97}, "η_in_HSE06": 0.01}, {"nucleus": "¹⁴N", "count": 1, "role": "the one with the most spin in HSE06", "place_Å": "0.78 -0.45 1.15", "neighbours": "1 Al at 1.89 Å and 2 Ga at 1.94 Å", "spin_on_each_atom": {"HSE06": 0.798, "DD-PBE0": 0.767, "r²SCAN": 0.735, "PBEsol": 0.55, "PBEsol on the mesh": 0.598}, "spin_in_its_sphere_in_HSE06": {"s": 0.02, "p": 0.51}, "isotropic_a_MHz": {"HSE06": 28.1, "DD-PBE0": 25.4, "r²SCAN": 49.0, "PBEsol": 16.4, "PBEsol on the mesh": 17.8}, "core's_part_of_a_in_HSE06_MHz": -36.9, "axial_b_MHz": {"HSE06": 36.5, "DD-PBE0": 35.4, "r²SCAN": 34.4, "PBEsol": 25.0, "PBEsol on the mesh": 27.2}, "principal_values_in_HSE06_MHz": [101, -8.65, -8.14], "axis_of_b_in_HSE06": "0.00 0.00 1.00", "quadrupole_coupling_eQVzz/h_MHz": {"HSE06": 4.86, "DD-PBE0": 4.65, "r²SCAN": 4.33, "PBEsol": 2.83, "PBEsol on the mesh": 3.24}, "η_in_HSE06": 0.24}, {"nucleus": "⁶⁹Ga", "count": 2, "place_Å": "2.45 0.47 1.53", "from_the_nearest_atom_with_the_most_spin_Å": 1.94, "neighbours": "4 N at 1.93 to 1.95 Å", "spin_on_each_atom": {"HSE06": -0.006, "DD-PBE0": -0.005, "r²SCAN": -0.007, "PBEsol": -0.002, "PBEsol on the mesh": -0.002}, "spin_in_its_sphere_in_HSE06": {"s": -0.005, "p": -0.011, "d": 0.008}, "isotropic_a_MHz": {"HSE06": -95.0, "DD-PBE0": -91.2, "r²SCAN": -96.4, "PBEsol": -72.1, "PBEsol on the mesh": -75.3}, "axial_b_MHz": {"HSE06": -0.5, "DD-PBE0": -0.69, "r²SCAN": -0.32, "PBEsol": -1.31, "PBEsol on the mesh": -1.39}, "principal_values_in_HSE06_MHz": [-96.0, -95.0, -94.0], "quadrupole_coupling_eQVzz/h_MHz": {"HSE06": 14.5, "DD-PBE0": 14.3, "r²SCAN": 13.7, "PBEsol": 12.5, "PBEsol on the mesh": 12.9}, "η_in_HSE06": 0.16}, {"nucleus": "¹⁴N", "count": 1, "place_Å": "-0.78 0.45 3.43", "from_the_nearest_atom_with_the_most_spin_Å": 2.91, "neighbours": "1 Al at 1.90 Å and 3 Ga at 1.96 Å", "spin_on_each_atom": {"HSE06": 0.04, "DD-PBE0": 0.043, "r²SCAN": 0.046, "PBEsol": 0.048, "PBEsol on the mesh": 0.051}, "spin_in_its_sphere_in_HSE06": {"s": 0.002, "p": 0.03}, "isotropic_a_MHz": {"HSE06": 4.17, "DD-PBE0": 3.8, "r²SCAN": 4.87, "PBEsol": 2.87, "PBEsol on the mesh": 2.91}, "core's_part_of_a_in_HSE06_MHz": -2.22, "axial_b_MHz": {"HSE06": 2.37, "DD-PBE0": 2.51, "r²SCAN": 2.66, "PBEsol": 2.62, "PBEsol on the mesh": 2.74}, "principal_values_in_HSE06_MHz": [8.92, 1.82, 1.79], "axis_of_b_in_HSE06": "-0.55 0.32 0.77", "quadrupole_coupling_eQVzz/h_MHz": {"HSE06": -0.74, "DD-PBE0": -0.73, "r²SCAN": -0.75, "PBEsol": -0.69, "PBEsol on the mesh": -0.73}, "η_in_HSE06": 0.2}, {"nucleus": "¹⁴N", "count": 2, "place_Å": "2.42 0.45 3.48", "from_the_nearest_atom_with_the_most_spin_Å": 2.99, "neighbours": "4 Ga at 1.95 Å", "spin_on_each_atom": {"HSE06": 0.042, "DD-PBE0": 0.045, "r²SCAN": 0.049, "PBEsol": 0.053, "PBEsol on the mesh": 0.054}, "spin_in_its_sphere_in_HSE06": {"s": 0.002, "p": 0.031}, "isotropic_a_MHz": {"HSE06": 3.75, "DD-PBE0": 3.4, "r²SCAN": 4.6, "PBEsol": 2.77, "PBEsol on the mesh": 2.71}, "core's_part_of_a_in_HSE06_MHz": -2.33, "axial_b_MHz": {"HSE06": 2.42, "DD-PBE0": 2.59, "r²SCAN": 2.79, "PBEsol": 2.84, "PBEsol on the mesh": 2.86}, "principal_values_in_HSE06_MHz": [8.6, 1.34, 1.31], "axis_of_b_in_HSE06": "0.40 0.24 0.89", "quadrupole_coupling_eQVzz/h_MHz": {"HSE06": 0.2, "DD-PBE0": 0.23, "r²SCAN": 0.24, "PBEsol": 0.26, "PBEsol on the mesh": 0.26}, "η_in_HSE06": 0.21}, {"nucleus": "⁶⁹Ga", "count": 2, "place_Å": "2.43 -3.24 4.11", "from_the_nearest_atom_with_the_most_spin_Å": 4.39, "neighbours": "4 N at 1.94 to 1.95 Å", "spin_on_each_atom": {"HSE06": 0.001, "DD-PBE0": 0.001, "r²SCAN": 0.001, "PBEsol": 0.001, "PBEsol on the mesh": 0.001}, "spin_in_its_sphere_in_HSE06": {"d": 0.001}, "isotropic_a_MHz": {"HSE06": -6.63, "DD-PBE0": -7.15, "r²SCAN": -9.53, "PBEsol": -9.03, "PBEsol on the mesh": -8.38}, "axial_b_MHz": {"HSE06": 0.74, "DD-PBE0": 0.81, "r²SCAN": 0.8, "PBEsol": 0.88, "PBEsol on the mesh": 0.89}, "principal_values_in_HSE06_MHz": [-7.54, -7.2, -5.15], "axis_of_b_in_HSE06": "0.89 -0.38 0.25", "quadrupole_coupling_eQVzz/h_MHz": {"HSE06": 1.96, "DD-PBE0": 2.0, "r²SCAN": 2.09, "PBEsol": 2.23, "PBEsol on the mesh": 2.14}, "η_in_HSE06": 0.36}, {"nucleus": "⁶⁹Ga", "count": 2, "place_Å": "2.42 2.30 4.11", "from_the_nearest_atom_with_the_most_spin_Å": 4.36, "neighbours": "4 N at 1.94 to 1.95 Å", "spin_on_each_atom": {"HSE06": 0.001, "DD-PBE0": 0.001, "r²SCAN": 0.001, "PBEsol": 0.001, "PBEsol on the mesh": 0.001}, "spin_in_its_sphere_in_HSE06": {"d": 0.001}, "isotropic_a_MHz": {"HSE06": -5.56, "DD-PBE0": -5.98, "r²SCAN": -8.24, "PBEsol": -7.79, "PBEsol on the mesh": -8.06}, "axial_b_MHz": {"HSE06": 0.75, "DD-PBE0": 0.83, "r²SCAN": 0.84, "PBEsol": 0.93, "PBEsol on the mesh": 1.05}, "principal_values_in_HSE06_MHz": [-6.49, -6.14, -4.06], "axis_of_b_in_HSE06": "-0.13 0.96 0.23", "quadrupole_coupling_eQVzz/h_MHz": {"HSE06": 2.08, "DD-PBE0": 2.11, "r²SCAN": 2.18, "PBEsol": 2.24, "PBEsol on the mesh": 2.21}, "η_in_HSE06": 0.62}], "agreement_between_methods": {"about": "Each is against HSE06. The overlap is 1 − Σ|s − s′|/Σ(|s| + |s′|) over all atoms, and is 1 where their spins are the same. The counts and the mean are over the shells above that have a principal value of 5 MHz or more in HSE06, and the mean is of the changes' sizes, in the principal value whose axis lies nearest to that of HSE06's largest.", "DD-PBE0": {"overlap_of_the_atoms'_spins": 0.97, "shells_with_the_same_sign_of_a": "7 of 7", "same_strongest_shell": true, "mean_change_in_the_largest_principal_value_percent": 4}, "r²SCAN": {"overlap_of_the_atoms'_spins": 0.93, "shells_with_the_same_sign_of_a": "7 of 7", "same_strongest_shell": true, "mean_change_in_the_largest_principal_value_percent": 19}, "PBEsol": {"overlap_of_the_atoms'_spins": 0.76, "shells_with_the_same_sign_of_a": "7 of 7", "same_strongest_shell": false, "mean_change_in_the_largest_principal_value_percent": 25}}, "host_crystal": {"space_group": "P6_3mc", "primitive_cell_Å": ["3.1839 0.0000 0.0000", "-1.5920 2.7574 0.0000", "0.0000 0.0000 5.1846"], "supercell_matrix": [[3, -1, 1], [-2, -3, 2], [1, -2, -2]], "nearest_image_Å": 12.6}, "run_times": ["a rough start in PBEsol or PBEsol+U, an HSE06 relaxation, and the couplings in HSE06 and then in the three other methods, and in PBEsol on a mesh, in VASP (156 atoms): 16,213 s on 32 vCPUs (Intel Xeon)."]}